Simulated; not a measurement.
{"formula": "Sc2TeS2", "space_group": "Immm", "property": "point defect", "of": {"defect": "interstitial Te"}, "method": {"name": "HSE06 supercell at one k-point, with the atoms held where r²SCAN+rVV10 left them after a search in PBEsol, and corrected for its size", "program": "VASP 6.6.1, with our DFT code for the band gap and the permittivities, our DFT code for the step to the valence-band top, and pydefect 0.10.1 for the correction", "known_error": "This sort of defect wasn't checked systematically, but donors' levels deeper than 0.1 eV were 0.3 eV from measured ones on average, and anion vacancies' 0.5 eV. Any check of this hybrid's levels against measurement, here or in the notes, used r²SCAN's step from the supercell's highest filled level to the valence-band top. None was repeated with the hybrid's own step, which is used here. That step is calculated in our DFT code, and is taken to be the same in VASP."}, "notes": ["Charges from +4 to −2 were calculated, in a supercell of 50 atoms whose images lie 10.9 Å apart. There, at one mean-value k-point, away from Γ, VASP relaxed 32 defect structures with PBEsol, and then, with r²SCAN+rVV10, the best at each charge that the defect held. A relaxation stops, often at its first step in the second functional, once it is predicted to gain under 4 meV more in the first or 8 meV in the second, and that gain is counted. One that runs out of steps may have up to 50 meV left. The size correction (after Kumagai and Oba) uses a static permittivity of 17 to 24 by axis.", "Only its likeliest places were calculated, so a lower one may have been missed. Only the nearest neighbours are listed, so longer bonds may be left out.", "The remaining notes are on the crystal's structure and ground state.", "Without spin–orbit coupling, a narrow gap in r²SCAN+rVV10 of a compound of Sb, Te, Hg or Tl can be too wide as well as too narrow."], "structure": {"cell": {"a": 3.9, "b": 5.079, "c": 12.531}, "sites": [["Sc", "4i", 0, 0, 0.1707], ["Te", "2b", 0, 0.5, 0.5], ["S", "4j", 0.5, 0, 0.3044]], "relaxed_in": "r²SCAN+rVV10", "starting_structure": "a calculated one, made by putting other elements into a structure from the Materials Project or the Crystallography Open Database and relaxing it with the learned potential PET-OMat"}, "values": {"host_band_gap_eV": 1.53, "stable_charges": [4, 0], "further_charges_may_be_stable": true, "transition_levels": [{"charges": "+4/0", "above_valence_band_eV": 0.02, "below_conduction_band_eV": 1.51}]}, "ground_state": {"method": "r²SCAN+rVV10", "program": "our DFT code", "energy_above_hull_meV_per_atom": 25, "magnetic_order": "none"}, "notes_on_the_results": {"notes": ["VASP then ran HSE06 on five of the defect's structures and on the perfect cell, with the atoms held. Those are the states that were stable in r²SCAN or might become so, and the hybrid hasn't tested any other charge. The valence-band top is the perfect cell's highest level, moved by HSE06's own step from its k-point to the true top, and the gap of 1.5 eV is HSE06's by our DFT code. These values leave out spin–orbit coupling, which narrows the ground state's gap by 0.08 eV. The step from the perfect cell's highest filled level to the valence-band top is 0.49 eV, by two HSE06 runs in our DFT code on r²SCAN+rVV10's structures: the perfect supercell at its one k-point, and the crystal's own cell on a k-mesh. Having only one k-point shifts that level, usually downwards through the exact exchange, and counting the step from it cancels that error.", "As the Fermi level rises through the gap, the defect's charge goes from +4 to 0. (+4/0) lies 0.02 eV above the valence-band top and 1.51 eV below the conduction-band bottom. It takes more than one electron at once (negative U), and there the charge +3 lies 0.26 eV higher, +2 lies 0.45 eV higher and +1 lies 0.21 eV higher. No negative state was found to be stable in the gap.", "Counting from the valence-band top, the study from r²SCAN+rVV10's energies, in the same gap, has no level in the gap.", "At a charge of 0, it has 1 Te at 2.79 Å and 4 Sc at 3.06 to 3.10 Å, and one Te atom has moved 1.4 Å away from it. At a charge of +4, it has 2 S at 2.61 Å and 4 Te at 3.08 Å.", "At a charge of +4 at least one starting structure didn't settle, or rearranged the whole cell, and is left out. That near the valence-band top, and at so high a charge, (+4/0) may not lie in the gap at all, given the error of the correction for the cell's size. The search stops at a charge of +4, though the defect has more electrons to lose. So a level may be missing where the Fermi level is low."]}, "run_times": {"this_property": ["Our DFT code, r²SCAN single point, 2 runs (5 atoms): 5 s (72 k-points) and 12 s (320 k-points) on 4 vCPUs (AMD EPYC).", "Our DFT code, r²SCAN single point with band energies, 3 runs (5 atoms, 72 k-points): from 7 s (bands at 12 k-points) to 46 s (bands at 109 k-points) on 4 vCPUs, summing to 61 s.", "Our DFT code, HSE06 single point with band energies (5 atoms, 144 k-points, bands at 6 k-points): 1.8 min on 16 vCPUs (Intel Xeon).", "Our DFT code, r²SCAN single point with band energies (5 atoms, 243 k-points, bands at 4 k-points): 4 s on 4 vCPUs (AMD EPYC 9R45).", "Our DFT code, r²SCAN DFPT Γ-point phonons, permittivity and Born charges with their ground state (5 atoms, 144 k-points, 576-point k-mesh for the density and further k-points of its own for the field's response): 1.9 min on 4 vCPUs (Intel Xeon Platinum 8375C).", "pydefect, finite-size charge corrections, 32 runs: 1 to 5 s each on 4 vCPUs, summing to 96 s.", "Our DFT code, HSE06 single point of the perfect supercell for the step to the valence-band top (50 atoms, 1 k-point): 30 s on 16 vCPUs (Intel Xeon).", "Our DFT code, HSE06 single point with band edges for the step to the valence-band top (5 atoms, 168 k-points): 23 s on 16 vCPUs (Intel Xeon).", "Its runs, timed or not, include those on the perfect crystal, and the semilocal search for the defect's structures."]}}